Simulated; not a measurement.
{"formula": "BeCdSn2As4", "space_group": "I-4", "property": "point defect", "of": {"defect": "Al on Be's site"}, "method": {"name": "r²SCAN+rVV10 supercell at one k-point, searched from several starting structures in PBEsol, corrected for its size, and set against HSE06's band edges", "program": "VASP 6.6.1, with our DFT code for the band edges and the permittivity, and pydefect 0.10.1 for the correction"}, "notes": ["Only the nearest neighbours are listed, so longer bonds may be left out.", "The remaining notes are on the crystal's structure and ground state.", "With spin–orbit coupling a gap in r²SCAN+rVV10 is usually too narrow, so it needn't be nearer the real one than the gap without."], "caution": "Some of these results are doubtful; see the notes after them.", "values": {"host_band_gap_eV": 0.83, "stable_charges": [1, 0], "further_charges_may_be_stable": true, "transition_levels": [{"charges": "+1/0", "above_valence_band_eV": 0.83, "below_conduction_band_eV": 0.01, "kind": "shallow donor"}], "formation_energy_with_fermi_level_at_valence_band_top_eV": {"+1": -0.34, "0": 0.49}, "formation_energy_with_fermi_level_in_mid_gap_eV": 0.07, "growth_for_these_energies": {"favours_the_defect": "most", "chemical_potentials_from_elements_at_0_K_eV": {"Al": -1.04, "Be": -0.66}, "in_equilibrium_with": ["the phases into which the crystal would decompose, in its place", "solid BeSnAs₂ from the Materials Project", "solid AlAs from the Materials Project", "solid SnAs from the Materials Project"]}}, "structure": {"cell": {"a": 5.817, "c": 11.733}, "sites": [["Be", "2a", 0, 0, 0], ["Cd", "2c", 0, 0.5, 0.25], ["Sn", "2b", 0, 0, 0.5], ["Sn", "2d", 0, 0.5, 0.75], ["As", "8g", 0.2238, 0.2248, 0.8854]], "relaxed_in": "r²SCAN+rVV10", "starting_structure": "a calculated one from the Open Quantum Materials Database"}, "ground_state": {"method": "r²SCAN+rVV10", "program": "our DFT code", "energy_above_hull_meV_per_atom": 22, "magnetic_order": "none"}, "notes_on_the_results": {"notes": ["Charges from +1 to −1 were calculated, in a supercell of 48 atoms whose images lie 10.9 Å apart. There, at one mean-value k-point, away from Γ, VASP relaxed ten defect structures with PBEsol, and then, with r²SCAN+rVV10, the best at each charge that the defect held. A relaxation stops, often at its first step in the second functional, once it is predicted to gain under 4 meV more in the first or 8 meV in the second, and that gain is counted. One that runs out of steps may have up to 50 meV left. The size correction (after Kumagai and Oba) uses a static permittivity of 13.9 to 14.1 by axis, from our DFT code's perturbation theory with r²SCAN. That functional gives this crystal a direct gap of only 0.51 eV, so the permittivity is a rough one, from a coarse k-mesh that avoids the points of high symmetry.", "Aligned by the mean electrostatic potential, HSE06's valence-band top lies 0.17 eV below r²SCAN+rVV10's, and its conduction-band bottom 0.19 eV above r²SCAN+rVV10's, whose gap is 0.48 eV with the supercell's settings. These values leave out spin–orbit coupling, which narrows the ground state's gap by 0.10 eV. Unless it is said below, a deep level stays put while those edges move, so its depth changes by that edge's shift.", "The level (+1/0) is shallow: no deeper state of its electron was found by a search that began in PBEsol, and a hydrogen-like model with a calculated band mass of 0.084 free-electron masses binds it by under 0.01 eV.", "At a charge of +1, it has 4 As at 2.45 Å, where Be had 4 As at 2.28 Å.", "These energies put the crystal 22 meV per atom above its competing phases of other formulas, which is within the functional's error, so it is taken as level with them, which narrows the chemical potentials' range or fixes them.", "At a charge of −1 the extra electrons spread widely from each of the search's usual starting structures that settled in PBEsol, whose conduction band lies too low. So four distorted starting structures were relaxed again at a k-point where that band lies 0.19 eV higher. None gave a settled structure with those electrons localised in the gap. A DX centre isn't ruled out.", "With the Fermi level less than 0.34 eV above the valence-band top its energy is below zero, so it would form until it had pushed the Fermi level back.", "The remaining notes are on the crystal's structure and ground state.", "In r²SCAN+rVV10, a gap as narrow as this crystal's is often half the real one, or less."], "on_the_method": {"known_error": "Twenty donors' levels were 0.15 eV from measured ones on average, but the seven deeper than 0.1 eV were 0.4 off and the worst 1.4; formation energies were 0.5 eV off for Schottky and Frenkel pairs, nearly all in halides, and a like calculation of neutral oxygen vacancies was 0.8 eV off."}}, "run_times": {"this_property": ["Our DFT code, r²SCAN single point, 2 runs (8 atoms): 9 s (4×4×4 k-mesh) and 15 s (200 k-points) on 4 vCPUs (AMD EPYC).", "Our DFT code, r²SCAN single point with band energies, 2 runs (8 atoms, 128 k-points): 10 s (bands at 3 k-points) and 24 s (bands at 97 k-points) on 4 vCPUs (AMD EPYC).", "Our DFT code, HSE06 single point with band energies (8 atoms, 75 k-points, bands at 1 k-point): 44 s on 16 vCPUs (AMD EPYC).", "Our DFT code, r²SCAN single point with band energies (8 atoms, 5×5×5 k-mesh, bands at 4 k-points): 15 s on 4 vCPUs (AMD EPYC).", "Our DFT code, r²SCAN DFPT permittivity and Born charges with their ground state (8 atoms, 4×4×4 k-mesh): 3.2 min on 16 vCPUs (AMD EPYC).", "Our DFT code, r²SCAN DFPT Γ-point phonons with their ground state (8 atoms, 4×4×4 k-mesh): 11 min on 16 vCPUs (AMD EPYC).", "pydefect, finite-size charge corrections, 9 runs: 2 to 3 s each on 4 vCPUs (AMD EPYC), summing to 20 s.", "Its runs, timed or not, include those on the perfect crystal, and any on an element, but not those behind its hull of competing phases."]}}